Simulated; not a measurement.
{"formula": "LaAg2F11", "space_group": "Ibam", "property": "effective masses", "method": {"name": "r²SCAN without spin–orbit coupling or phonons, as the bare bands' conductivity masses, averaged over each edge's carriers at 300 K", "program": "The DFT code and BoltzTraP2 26.3.1"}, "notes": ["A carrier's mass is the harmonic mean over directions.", "The distance to the next band is the least at one k-point, among the states within 0.1 eV of the edge.", "Coordinates of k are in the reciprocal axes of the conventional cell.", "The remaining notes are on the crystal's structure and ground state.", "DFT overbinds the F₃⁻ ion. In our test of the free ion, F⁻ and F₂ bind by 1.03 eV in CCSD(T), but by 1.76 in r²SCAN and 1.24 in HSE06. So a crystal that holds it can seem more stable than it is, by about that difference for each ion. In our tests on three salts of Br₃⁻ and I₃⁻, which are measured from the solid halogens, r²SCAN and HSE06 differed by under 0.1 eV, against 0.6 to 0.7 for those of F₃⁻.", "In our tests on oxides and fluorides of Cu or Ag that is beyond divalent, the gap in r²SCAN was typically 45 to 65% narrower than HSE06's, which may itself be too wide."], "caution": "Some of these results are doubtful; see the notes after them.", "values": {"electron_mass_mₑ": 5.8, "electron_masses_by_direction_mₑ": {"along c": 3.8, "along b": 6.9, "along a": 9.3}, "electron_density_of_states_mass_mₑ": 10, "effective_density_of_conduction_states_at_300_K_per_cm3": 8.4e+20, "conduction_bottom_at": "zone-boundary point k = (0, 0, 1)", "distance_to_the_next_conduction_band_eV": 0.0, "hole_mass_mₑ": 5.5, "hole_masses_by_direction_mₑ": {"along b": 3.8, "along a": 3.8, "along c": 42}, "hole_density_of_states_mass_mₑ": 8.1, "effective_density_of_valence_states_at_300_K_per_cm3": 5.8e+20, "valence_top_at": "Γ", "distance_to_the_next_valence_band_eV": 0.05}, "structure": {"cell": {"a": 8.658, "b": 9.954, "c": 10.583}, "sites": [["Ag", "8j", 0.1933, 0.2959, 0], ["La", "4a", 0, 0, 0.25], ["F", "4d", 0.5, 0, 0], ["F", "8j", 0.0991, 0.6497, 0], ["F", "16k", 0.1036, 0.1822, 0.1291], ["F", "16k", 0.2131, 0.0911, 0.3729]], "relaxed_in": "r²SCAN", "starting_structure": "a calculated one from the Alexandria database"}, "ground_state": {"method": "r²SCAN", "program": "dft", "energy_above_hull_meV_per_atom": 85, "magnetic_order": "none"}, "notes_on_the_results": {"notes": ["The gap of these bands, 0.59 eV, is well under HSE06's with spin–orbit coupling, 1.94, so their edges may be other states than the real ones, or have other shapes."], "on_the_method": {"known_error": "We have no test on bands as narrow as its electrons' and holes', whose masses depend strongly on the functional, and whose real carriers often hop as small polarons."}}, "run_times": {"this_property": ["r²SCAN single point with band energies, 6 runs (28 atoms, 4×4×4 k-mesh): from 18 s (bands at 27 k-points) to 74 s (bands at 320 k-points) on 16 vCPUs (Intel Xeon), summing to 4.8 min.", "BoltzTraP2, band interpolation and Boltzmann transport (28 atoms, 10 bands, 459 irreducible k-points): 11 s on 4 vCPUs (Intel Xeon).", "Together these used 78 vCPU-minutes."]}}